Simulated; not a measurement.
{"formula": "TeSe2", "space_group": "Cmmm", "property": "optical response and colour of a metal", "method": {"name": "r²SCAN+rVV10", "program": "dft", "known_error": "In our tests on 21 metals, its reflectance near 633 nm missed the measured one by 4 percentage points in the median, but by 19 to 28 in copper, TiN and AuAl₂, and in an earlier test by 38 in VN."}, "notes": ["The spectrum is that of independent particles, without local fields or spin–orbit coupling. The free electrons' damping isn't calculated, but taken as 0.1 eV. The transitions between bands are smeared by 0.1 eV, and their lifetimes, which would smooth peaks and dips, are left out.", "A reflectance is a flat surface's at normal incidence, and the colour is that of its mirror reflection in daylight. They and ε are means over polarisations. The film is free-standing and has that mean ε, and the sunlight is AM1.5G. The sphere is far smaller than the wavelength, and a value for a range is a mean over photon energy.", "The lowest plasmon is taken as the first energy at which ε₁ rises through zero with an ε₂ under 2, or under 5 if that zero is sharp. The strongest peak of energy loss can lie far higher."], "caution": "Some of these results are doubtful; see the notes after them.", "values": {"unscreened_plasma_energy_of_free_electrons_eV": 3.09, "least_unscreened_plasma_energy_over_polarisations_eV": 0.61, "polarisation_of_plasmon_and_onset": "along a", "lowest_plasmon_eV": 5.66, "interband_onset_eV": null, "reflectance_percent": {"450 nm": 48, "550 nm": 57, "633 nm": 53, "650 nm": 53}, "permittivity_at_633_nm": {"ε1": 15, "ε2": 5.1}, "interband_ε2": {"0.5 eV": 26, "0.75 eV": 9.5, "1 eV": 5.5, "1.25 eV": 4.7, "1.5 eV": 4.8, "2 eV": 5.2, "3 eV": 20, "5 eV": 5.1}, "colour_CIELAB": {"L*": 79, "a*": -5, "b*": 6, "C*": 8}, "sunlight_absorbed_by_an_opaque_piece_percent": 46, "daylight_through_a_10_nm_film_percent": 26, "width_of_hyperbolic_range_eV": 1.93, "absorption_of_a_small_sphere_in_water_um2_per_um3": {"400 to 700 nm": 17, "700 to 1350 nm": 2.1}, "mean_interband_ε2_from_800_to_2500_nm": 8.8}, "structure": {"cell": {"a": 5.168, "b": 9.085, "c": 3.942}, "sites": [["Te", "2a", 0, 0, 0], ["Se", "4j", 0, 0.2196, 0.5]], "relaxed_in": "r²SCAN+rVV10", "starting_structure": "a calculated one from the Open Quantum Materials Database"}, "ground_state": {"method": "r²SCAN+rVV10", "program": "dft", "energy_above_hull_meV_per_atom": 97, "magnetic_order": "none"}, "notes_on_the_results": {"notes": ["The free electrons' plasma energy is 3.09 eV (5.3 along a, 0.6 along b and 0.7 along c). The plasmon is given for light polarised along a, where the crystal conducts best. That polarisation's ε₁ first rises through zero at 3.23 eV, but with an ε₂ of 5.0 that is too damped to count as a plasmon. With such a loss a zero counts only if its width is under a fifth of its energy, and this one's width is 1.00 eV. The lowest zero that is sharp, or has little loss, is the plasmon at 5.66 eV. By axis, the lowest plasmons are: 5.66 eV (a zero at 3.23 eV is too damped) along a, 7.22 eV (a zero at 3.63 eV is too damped) along b and none under 8 eV (a zero at 0.11 eV is too damped) along c.", "Up to 8 eV, the mean ε₂ of the transitions between bands has a local peak of 25 at 2.4 eV. For light polarised along a, the ε₂ of the transitions between bands is already over 1 at 0.3 eV, the lowest energy that is looked at, so no onset is given. A clear window, in which it stays under 1 just above the plasmon, is looked for only where the plasmon lies under 5 eV.", "At 633 nm, by axis, ε is −8.3 + 6.6i along a, 22 + 6.1i along b and 30 + 2.5i along c. Depending on the polarisation, it reflects 69% along a, 43% along b and 48% along c, a contrast of 25 points by the unrounded values.", "The absorption of a small sphere of it in water has no strong, clear peak between 0.5 and 5 eV, but rises to 77 μm² per μm³ by 5 eV. The sphere's plasmon needs ε₁ near −3.5 and a small ε₂.", "From 0.3 eV, the lowest energy that is looked at, to 2.23 eV the crystal is hyperbolic: ε₁ is negative for one polarisation and positive for another, and in both larger in size than ε₂. The loss matters least at 0.88 eV, where ε is −59 + 18i along a, 16 + 3.1i along b and 17 + 2.2i along c. Its upper end is set by the negative ε₁, and just beyond it ε is −5.6 + 5.6i along a. The next widest such range is from 5.95 to 6.53 eV.", "Its free electrons move almost only along one direction. Such a metal often opens a gap by a Peierls distortion, which needs a larger cell or less symmetry than the relaxation allows.", "The remaining notes are on the crystal's structure and ground state.", "The crystal lies 97 meV per atom above another structure of this formula, one from the Materials Project in space group C2, whose strongest bonds, judged by their lengths, form chains."]}, "run_times": {"this_property": ["r²SCAN+rVV10 single point with independent-particle optics (3 atoms, 720 k-points, 360-point k-mesh for the optics, 51 bands, k·p interpolation between the k-points): 48 s on 4 vCPUs (AMD EPYC)."]}}